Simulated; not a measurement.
{"formula": "Ta2Co2Ir", "space_group": "P4/mbm", "property": "magnetic ground state among collinear orders", "method": {"name": "r²SCAN", "program": "dft", "known_error": "On metals of V to Ni other than oxides and halides in our tests, it told rightly whether a magnet has a net moment or is an antiferromagnet in 82 of 96, made strong magnets' net moments 14% too large on average, and gave moments to 13 of 22 that have no magnetic order. Its competing phases and elements may have used any of our builds. Put on one zero, their energies agreed within 0.13 meV per atom in nine of ten, but about one magnetic run in fifty ended in another state."}, "notes": ["The moments are spins alone, and a site's is that within a sphere whose radius is about 0.4 of its atom's shortest bond.", "The values with spin–orbit coupling rest on a further run, with no atom moved and the spins started along c. All the others leave it out.", "r²SCAN puts the magnetic metals Cr, Fe and Co too low in energy beside many of their compounds, so one that has been made can seem unstable, most of all where that element is among its competing phases.", "Plain r²SCAN's moments in the antiferromagnetic metals that we tested were about right where the measured ones are large, but 1 to 2 μB too high where those are about 2 μB or less. Plain r²SCAN also gives moments, small or large, to many metals that have no magnetic order."], "caution": "Some of these results are doubtful; see the notes after them.", "values": {"magnetic_order": "antiferromagnetic", "kind_of_order_is_decided_in_this_method": true, "net_moment_μB_per_formula_unit": 0.0, "site_moments_μB": {"Co": [1.03, -1.03]}, "with_spin_orbit": {"sizes_of_spin_moments_μB": {"Co": 1.03}}, "without_it_on_the_same_k_points": {"sizes_of_spin_moments_μB": {"Co": 1.04}}, "list_of_orders": [{"order": "the ground state's order (spins opposed in none of the Co–Co pairs at 2.27 Å, none at 3.07 Å and 2/3 at 3.82 Å)", "energy_meV_per_magnetic_atom": -25}, {"order": "spins opposed in none of the Co–Co pairs at 2.27 Å, none at 3.07 Å and 1/3 at 3.82 Å", "energy_meV_per_magnetic_atom": -3.9}, {"order": "parallel spins", "energy_meV_per_magnetic_atom": 0}, {"order": "spins opposed in none of the Co–Co pairs at 2.27 Å, all at 3.07 Å and 1/3 at 3.82 Å (0.8 μB on Co)", "energy_meV_per_magnetic_atom": 21}, {"order": "spins opposed in all of the Co–Co pairs at 2.27 Å, none at 3.07 Å and 2/3 at 3.82 Å (0.6 μB on Co)", "energy_meV_per_magnetic_atom": 70}]}, "structure": {"cell": {"a": 6.768, "c": 3.062}, "sites": [["Ta", "4g", 0.1821, 0.6821, 0], ["Co", "4h", 0.3813, 0.8813, 0.5], ["Ir", "2b", 0, 0, 0.5]], "relaxed_in": "r²SCAN", "starting_structure": "a calculated one from the Alexandria database"}, "ground_state": {"method": "r²SCAN", "program": "dft", "energy_above_hull_meV_per_atom": 21}, "notes_on_the_results": {"notes": ["By their coarse meshes of k-points, the list's energies can be several meV off.", "Spins are parallel out to 3.06 Å, and opposed in 2/3 of the Co–Co pairs at 3.82 Å and in all at 4.90 Å. The spins form (100) layers 1.6 to 1.8 Å apart, two up and two down.", "This is the lowest state found from 12 collinear starts. The list's distances and energies, per Co, are from rougher runs with fewer k-points, on the structure relaxed from parallel spins. With the two compared states relaxed and with the full k-points, this state lies 26 meV per Co below parallel spins. The list leaves out further states, from +25 up."]}}